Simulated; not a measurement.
{"formula": "SrCu4SbP2", "space_group": "P4/mmm", "property": "surface energy and work function", "of": {"face": "(0 0 1)", "termination": "half a plane of Sr, with P at 1.60 Å beneath it as cut"}, "method": {"name": "r²SCAN on a slab", "program": "dft", "known_error": "In our r²SCAN tests, work functions were 0.2 eV too low on average and up to 0.7 (37 faces of 16 crystals), and five elements' mean surface energies within 21% of measurement; compounds' are untested."}, "notes": ["The surface stress is rough: in our test on one face of a metal, it went from 0.8 to 1.9 N/m with the mesh and the thickness.", "The cut leaves half of one plane on each side, and a face that ends in a whole plane can have very different values.", "The cut breaks 25.6 Sr–P (3.22 Å) bonds per nm², for the two new faces together.", "The slab is bare and stoichiometric. A learned potential (PET-OMat) chose its cut and starting positions, from which r²SCAN relaxed it. A reconstruction may have been missed, and no other thickness was tried.", "The values leave out spin–orbit coupling."], "structure": {"cell": {"a": 3.951, "c": 9.122}, "sites": [["Sr", "1a", 0, 0, 0], ["Cu", "4i", 0, 0.5, 0.3014], ["Sb", "1b", 0, 0, 0.5], ["P", "2h", 0.5, 0.5, 0.1751]], "relaxed_in": "r²SCAN", "starting_structure": "a calculated one from the Alexandria database", "slab": {"atoms": 32, "thickness_A": 18.2, "surface_cell": {"a": 5.59, "b": 5.59, "gamma": 90.0}}}, "values": {"surface_energy_J_per_m2": 0.85, "work_function_eV": 1.61, "tensile_surface_stress_averaged_over_directions_N_per_m": -0.2, "outer_atoms_move_out_from_slab_middle_A": {"Sr": -0.44}}, "ground_state": {"method": "r²SCAN", "program": "dft", "energy_above_hull_meV_per_atom": 33, "magnetic_order": "none"}, "run_times": {"this_property": ["The learned potential PET-OMat, first guess at the structure, which DFT may not use (8 atoms): 12 s on 4 vCPUs (Intel Xeon).", "The learned potential PET-OMat, screening and relaxations of candidate slabs, 3 runs (at most 112 atoms): from 37 s (1 face) to 11 min (13 faces) on 16 vCPUs (AMD EPYC), summing to 13 min.", "r²SCAN relaxation in a fixed cell, 4 runs (cell with vacuum): from 18 s (32 atoms, 49 k-points, 4 steps) to 82 s (32 atoms, 30 k-points, 15 steps) on 16 vCPUs (AMD EPYC), summing to 3.8 min.", "r²SCAN single point, 6 runs: from 11 s (16 atoms, 800 k-points) to 56 s (48 atoms, 42 k-points, cell with vacuum) on 16 vCPUs (AMD EPYC), summing to 3.0 min.", "r²SCAN single point, 2 runs (8 atoms): 66 s (1,428 k-points) and 97 s (1,540 k-points) on 4 vCPUs (Intel Xeon).", "Together these used 5.5 vCPU-hours.", "These runs were for 4 cuts of its faces together."]}}